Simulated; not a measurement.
{"formula": "CaGeO3", "space_group": "Pnma", "property": "vacancy", "of": {"defect": "O vacancy", "site": ["O", "4c", 0.4882, 0.25, 0.5676], "charge": 0}, "method": {"name": "r²SCAN supercell, relaxed in a fixed cell", "program": "dft", "known_error": "In 25 pure metals the vacancy's energy was 0.3 eV from the measured one on average and up to 1.1 eV off, and O's in twelve oxides 0.8 eV and up to 1.9; no alloy or metallic compound was checked, and of magnetic compounds only two oxides, whose O vacancies were 0.3 and 0.9 eV too high."}, "notes": ["It is in a supercell of 80 atoms that repeats every 10.5 Å.", "In the compound the chemical potential of O is at most its element's, and wherever it is lower, the vacancy costs less by as much.", "Only the neutral defect was calculated, though in a crystal with a gap a charged one may cost less.", "An element's sites are numbered in the order in which the structure lists them.", "The remaining notes are on the crystal's structure and ground state.", "A real form can lie above another if it is made at high pressure or temperature. DFT can also misrank two forms, as r²SCAN puts rutile above anatase, and hcp Co above bcc.", "The gap in r²SCAN is typically 20 to 30% too narrow, by our tests."], "values": {"formation_energy_with_its_atom_put_in_its_element_eV": 4.93, "the_same_with_no_atom_moved_eV": 5.13, "element_as": "O₂ molecules", "change_of_net_moment_muB": 0.0}, "structure": {"cell": {"a": 5.285, "b": 7.449, "c": 5.261}, "sites": [["Ca", "4c", 0.035, 0.25, 0.493], ["Ge", "4a", 0, 0, 0], ["O", "4c", 0.4882, 0.25, 0.5676], ["O", "8d", 0.2145, 0.5351, 0.7136]], "relaxed_in": "r²SCAN", "starting_structure": "a calculated one from the Materials Project"}, "ground_state": {"method": "r²SCAN", "program": "dft", "energy_above_hull_meV_per_atom": 65, "magnetic_order": "none"}, "notes_on_the_results": {"notes": ["Of the sites that DFT relaxed, the cheapest is O1.", "Relaxing moves the nearest atoms: 2 Ge by between 0.17 Å inwards and 0.13 Å outwards.", "The crystal's gap in r²SCAN is 2.88 eV, and the vacancy leaves 2.0 electrons in it, about 1.6 eV above the valence band.", "A learned potential (PET-OMat) gave DFT its first guesses. It also pushed the atoms around this vacancy to look for other minima, and the lowest that it reached in that way led DFT to the form that counts. Such a search can miss a still lower one. Also relaxed: O2, 0.06 eV higher (its largest move is Ge's 0.17 Å and its highest filled level lies about 1.6 eV above the valence band); O1 from its first guess, 0.09 eV higher (its largest move is O's 0.07 Å and its highest filled level lies about 1.7 eV above the valence band).", "The remaining notes are on the crystal's structure and ground state.", "The crystal lies 65 meV per atom above another structure of this formula, one from the Materials Project in space group I4_1/a."]}, "run_times": {"this_property": ["The learned potential PET-OMat, relaxations of a supercell with a vacancy (79 atoms, 2 defect positions): 58 s on 16 vCPUs (AMD EPYC).", "r²SCAN relaxation in a fixed cell, 4 runs (8 k-points): from 30 s to 37 s (both of those: 79 atoms, 7 steps) on 16 vCPUs (AMD EPYC), summing to 2.2 min.", "r²SCAN single point, 11 runs (79 atoms): from 17 s (8 k-points) to 88 s (3×3×3 k-mesh) on 16 vCPUs (AMD EPYC), summing to 8.4 min.", "r²SCAN single point, 2 runs (20 atoms): 6 s (32 k-points) and 15 s (108 k-points) on 4 vCPUs (Intel Xeon 6975P-C).", "Together these used 3.1 vCPU-hours.", "Its runs, timed or not, include those on the perfect crystal, but not any shared ones behind its element's energy."]}}